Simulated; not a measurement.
{"material": "amorphous Ga₀.₇Nb₀.₃O₁.₈ on Si", "family": "amorphous insulators on silicon, germanium and other cubic channels", "design": {"channel": "Si", "host": "Ga", "guest": "Nb", "share": 0.3, "nitrogen": 0}, "what": "one cell of amorphous Ga₀.₇Nb₀.₃O₁.₈", "formula": "Ga28Nb12O72", "method": "Quenched from the melt with the learned potential PET-MAD, which also gave the vibrations, and relaxed with its cell in r²SCAN (our DFT code). The gap with vibrations is from one snapshot, so its difference from the gap at rest is noisy. A gap is at Γ. It passes over one filled level for every 20 anions, and up to as many empty ones that are spread over fewer than ten atoms. The optical permittivity is from r²SCAN in VASP.", "check_against_measurements": {"summary": "This method failed its check, against internal photoemission from one group on 12 channels and photoemission from seven groups on silicon. Between channels, a change in the insulator's conduction edge over the channel's valence edge was 0.68 eV off (root mean square), where 0.5 was allowed and predicting no change gives 0.70. A change of insulator was 0.69 eV off for electrons, against 0.64, and 0.87 for holes, against 0.92. Without silica, both were about twice as far off as predicting no change. Against internal photoemission, the conduction edges of insulators other than silica lay 0.5 eV too low on silicon, on average, and 0.5 eV too high on germanium. Barriers for holes were 0.7 eV too high on average, and Al₂O₃'s and HfO₂'s on silicon 0.9 to 2.3 eV too high. Nine of the alloy channels weren't compared, SiGe among them. The channel's gap, which the barrier for electrons subtracts, is unchecked, as are the density, the permittivity and the bonds.", "properties": {}}, "caveats": ["By our own rule, a cell is partly crystallised if its cations' strongest Bragg peak is over half a perfect crystal's. Glassy ones have 0.15 to 0.4 of it, and some lie between.", "The hybrid's gaps of these glasses can miss those of real films by about 2 eV either way. Silica's is 9.9 eV against a measured 8.9 (Afanas'ev and Stesmans, 2000)."], "quench_ps": 14.7, "partly_crystallised": false, "density_g_cm3": 4.561, "optical_permittivity_zz": 3.596, "gap_ev": {"r2scan": 3.609, "hse06": 4.738, "dielectric_dependent_pbe0": 5.772, "dielectric_dependent_pbe0_with_vibrations": 5.523}, "cations": {"Ga": {"anions_around": 4.393, "median_bond_angstrom": 1.874}, "Nb": {"anions_around": 5.583, "median_bond_angstrom": 1.99}}, "largest_force_left_ev_angstrom": 0.057, "structure_from_learned_potential": {"lattice_angstrom": [[11.541, 0.0, 0.0], [0.0, 11.541, 0.0], [0.0, 0.0, 11.541]], "sites_fractional": [["O", 0.3442, 0.2557, 0.6008], ["Ga", 0.2085, 0.8067, 0.2155], ["Ga", 0.4258, 0.5792, 0.8834], ["Ga", 0.2282, 0.9879, 0.7822], ["Ga", 0.6317, 0.601, 0.716], ["O", 0.6524, 0.2042, 0.1953], ["O", 0.8999, 0.0079, 0.29], ["O", 0.6835, 0.7091, 0.6094], ["Ga", 0.6298, 0.5192, 0.4619], ["O", 0.5042, 0.5881, 0.3692], ["O", 0.0012, 0.2654, 0.9728], ["Nb", 0.2953, 0.5742, 0.6202], ["Ga", 0.4413, 0.7316, 0.3445], ["O", 0.0852, 0.2309, 0.227], ["O", 0.5895, 0.0411, 0.7516], ["O", 0.0285, 0.4688, 0.2905], ["O", 0.8646, 0.1343, 0.0946], ["O", 0.6941, 0.9356, 0.1152], ["O", 0.5981, 0.4765, 0.6115], ["Ga", 0.4684, 0.9673, 0.8553], ["Nb", 0.9775, 0.3352, 0.3302], ["Nb", 0.0057, 0.4366, 0.9721], ["Ga", 0.27, 0.0389, 0.0495], ["Ga", 0.4211, 0.7961, 0.0624], ["O", 0.325, 0.0428, 0.9013], ["O", 0.4425, 0.975, 0.5244], ["Nb", 0.7332, 0.5498, 0.9826], ["O", 0.961, 0.8327, 0.0436], ["O", 0.9816, 0.2836, 0.6987], ["Ga", 0.7892, 0.1274, 0.2434], ["O", 0.2959, 0.7799, 0.3422], ["Ga", 0.9085, 0.8491, 0.2905], ["O", 0.9253, 0.6936, 0.2428], ["O", 0.3823, 0.7004, 0.5575], ["O", 0.3861, 0.4483, 0.499], ["O", 0.9595, 0.5446, 0.632], ["Nb", 0.6068, 0.9172, 0.2482], ["O", 0.9518, 0.746, 0.8036], ["Nb", 0.9711, 0.8811, 0.8901], ["O", 0.8687, 0.8499, 0.457], ["Ga", 0.2435, 0.1949, 0.2559], ["O", 0.5217, 0.8446, 0.9491], ["Ga", 0.6779, 0.3612, 0.2382], ["Ga", 0.518, 0.1462, 0.1097], ["O", 0.8522, 0.0768, 0.6433], ["O", 0.8294, 0.1739, 0.408], ["O", 0.1254, 0.8912, 0.8578], ["O", 0.5698, 0.517, 0.9752], ["Ga", 0.0247, 0.1552, 0.0969], ["Ga", 0.5648, 0.0402, 0.5878], ["O", 0.7439, 0.6168, 0.4167], ["O", 0.0575, 0.498, 0.8376], ["O", 0.7408, 0.7919, 0.288], ["O", 0.7262, 0.7042, 0.0278], ["O", 0.1536, 0.6847, 0.1275], ["Ga", 0.7739, 0.6347, 0.257], ["O", 0.7157, 0.513, 0.1745], ["O", 0.2305, 0.0732, 0.3588], ["O", 0.744, 0.5633, 0.8245], ["O", 0.1158, 0.0384, 0.0646], ["O", 0.309, 0.3121, 0.3443], ["O", 0.3504, 0.6711, 0.9974], ["O", 0.8399, 0.3185, 0.2404], ["O", 0.0111, 0.0317, 0.4954], ["O", 0.5175, 0.2958, 0.7691], ["O", 0.6937, 0.0123, 0.3502], ["O", 0.5632, 0.8191, 0.4084], ["Ga", 0.0004, 0.1231, 0.7086], ["Ga", 0.5815, 0.1888, 0.8683], ["Ga", 0.2471, 0.3279, 0.4976], ["O", 0.7435, 0.1807, 0.8574], ["O", 0.8931, 0.386, 0.4741], ["O", 0.506, 0.7758, 0.1968], ["O", 0.9404, 0.0438, 0.8402], ["O", 0.4935, 0.0217, 0.2096], ["O", 0.5981, 0.3878, 0.3796], ["Ga", 0.8342, 0.2348, 0.9739], ["Nb", 0.7111, 0.7899, 0.4767], ["Ga", 0.9972, 0.6879, 0.1024], ["Nb", 0.0042, 0.3968, 0.5875], ["O", 0.1267, 0.4605, 0.0682], ["O", 0.3655, 0.5035, 0.7409], ["O", 0.5444, 0.0657, 0.9661], ["O", 0.3362, 0.166, 0.1284], ["O", 0.6996, 0.9501, 0.5556], ["O", 0.5159, 0.6671, 0.792], ["O", 0.0837, 0.8657, 0.3045], ["O", 0.3437, 0.4597, 0.9766], ["O", 0.1737, 0.458, 0.5727], ["O", 0.3625, 0.9023, 0.7441], ["Ga", 0.4746, 0.4018, 0.036], ["Ga", 0.0336, 0.6288, 0.7416], ["Ga", 0.6807, 0.8507, 0.9811], ["Nb", 0.4905, 0.3215, 0.6153], ["O", 0.5019, 0.3849, 0.1918], ["O", 0.181, 0.6608, 0.6904], ["O", 0.9201, 0.5754, 0.0223], ["O", 0.2099, 0.8869, 0.549], ["O", 0.2989, 0.8902, 0.1095], ["O", 0.1501, 0.0881, 0.6939], ["Ga", 0.2569, 0.5599, 0.0807], ["Ga", 0.3644, 0.8579, 0.5895], ["O", 0.8208, 0.3936, 0.982], ["O", 0.5752, 0.2001, 0.5582], ["Ga", 0.7697, 0.0374, 0.7815], ["Nb", 0.8377, 0.0319, 0.4735], ["Nb", 0.1402, 0.9638, 0.4306], ["Nb", 0.4203, 0.4464, 0.3215], ["O", 0.0917, 0.2907, 0.4652], ["O", 0.7768, 0.9017, 0.8666], ["O", 0.5468, 0.2709, 0.0039], ["O", 0.3256, 0.5319, 0.2277]]}, "structure_after_r2scan": {"lattice_angstrom": [[11.336, -0.062, 0.08], [-0.062, 11.779, 0.114], [0.08, 0.114, 11.505]], "sites_fractional": [["O", 0.3796, 0.2885, 0.5681], ["Ga", 0.2042, 0.8092, 0.2054], ["Ga", 0.4281, 0.5857, 0.8805], ["Ga", 0.2329, 0.9905, 0.7803], ["Ga", 0.6443, 0.5957, 0.7161], ["O", 0.6441, 0.2051, 0.2057], ["O", 0.8959, 0.0011, 0.2806], ["O", 0.6928, 0.7011, 0.6056], ["Ga", 0.6244, 0.5254, 0.4584], ["O", 0.4987, 0.5908, 0.3695], ["O", 0.006, 0.2678, 0.9784], ["Nb", 0.2741, 0.5825, 0.6123], ["Ga", 0.4258, 0.7338, 0.3724], ["O", 0.0831, 0.2299, 0.236], ["O", 0.6005, 0.0342, 0.7522], ["O", 0.0347, 0.463, 0.3115], ["O", 0.8595, 0.1452, 0.1028], ["O", 0.6915, 0.9296, 0.1167], ["O", 0.6023, 0.4754, 0.6104], ["Ga", 0.4748, 0.97, 0.8593], ["Nb", 0.9719, 0.3321, 0.3421], ["Nb", 0.0075, 0.436, 0.9733], ["Ga", 0.2706, 0.0431, 0.0482], ["Ga", 0.4216, 0.7963, 0.0643], ["O", 0.3281, 0.0476, 0.8988], ["O", 0.4506, 0.9749, 0.5296], ["Nb", 0.7363, 0.5479, 0.9858], ["O", 0.9611, 0.83, 0.0421], ["O", 0.9727, 0.2768, 0.7192], ["Ga", 0.7789, 0.1179, 0.2474], ["O", 0.2859, 0.8047, 0.343], ["Ga", 0.9091, 0.8467, 0.2783], ["O", 0.9225, 0.6913, 0.2385], ["O", 0.3763, 0.709, 0.5441], ["O", 0.3236, 0.4896, 0.4702], ["O", 0.9343, 0.5292, 0.6417], ["Nb", 0.5986, 0.9118, 0.2504], ["O", 0.9473, 0.745, 0.803], ["Nb", 0.97, 0.877, 0.8867], ["O", 0.8741, 0.8439, 0.4462], ["Ga", 0.2441, 0.1957, 0.2603], ["O", 0.5257, 0.8462, 0.9506], ["Ga", 0.6683, 0.36, 0.2468], ["Ga", 0.5148, 0.1476, 0.1132], ["O", 0.8639, 0.0712, 0.6381], ["O", 0.8406, 0.1623, 0.4002], ["O", 0.1269, 0.8923, 0.8524], ["O", 0.5726, 0.5131, 0.9697], ["Ga", 0.0232, 0.1573, 0.1064], ["Ga", 0.5816, 0.0284, 0.5881], ["O", 0.7441, 0.6152, 0.41], ["O", 0.058, 0.5045, 0.8389], ["O", 0.7369, 0.7898, 0.2847], ["O", 0.7263, 0.6996, 0.0331], ["O", 0.1543, 0.6859, 0.1213], ["Ga", 0.7673, 0.6363, 0.2487], ["O", 0.7081, 0.5124, 0.1749], ["O", 0.2416, 0.0676, 0.3548], ["O", 0.7552, 0.5625, 0.8266], ["O", 0.1143, 0.044, 0.0683], ["O", 0.3052, 0.3173, 0.3407], ["O", 0.3542, 0.6747, 0.9937], ["O", 0.8311, 0.3343, 0.2561], ["O", 0.0236, 0.0113, 0.4794], ["O", 0.5369, 0.285, 0.7538], ["O", 0.6892, 0.0064, 0.3511], ["O", 0.5616, 0.8162, 0.414], ["Ga", 0.0063, 0.1228, 0.7122], ["Ga", 0.5862, 0.1918, 0.8718], ["Ga", 0.2422, 0.3436, 0.4992], ["O", 0.7499, 0.1792, 0.8586], ["O", 0.8845, 0.3677, 0.4887], ["O", 0.4918, 0.7767, 0.2077], ["O", 0.9434, 0.0401, 0.8415], ["O", 0.4907, 0.0183, 0.2078], ["O", 0.583, 0.3861, 0.3972], ["Ga", 0.838, 0.2377, 0.9737], ["Nb", 0.7155, 0.7845, 0.4721], ["Ga", 0.9957, 0.6859, 0.0981], ["Nb", 0.9945, 0.3875, 0.6042], ["O", 0.1266, 0.4623, 0.0717], ["O", 0.3429, 0.5408, 0.7443], ["O", 0.5459, 0.07, 0.9688], ["O", 0.3372, 0.1675, 0.1288], ["O", 0.713, 0.9372, 0.5558], ["O", 0.5292, 0.6661, 0.7899], ["O", 0.0801, 0.8649, 0.2926], ["O", 0.3455, 0.4644, 0.9738], ["O", 0.1623, 0.4431, 0.6098], ["O", 0.3683, 0.9008, 0.7515], ["Ga", 0.4748, 0.4026, 0.0367], ["Ga", 0.0126, 0.6235, 0.7363], ["Ga", 0.6858, 0.8447, 0.9852], ["Nb", 0.5354, 0.3093, 0.5963], ["O", 0.5002, 0.3923, 0.1944], ["O", 0.1478, 0.6677, 0.6563], ["O", 0.9207, 0.5727, 0.0231], ["O", 0.217, 0.8924, 0.5581], ["O", 0.297, 0.892, 0.0991], ["O", 0.1595, 0.0957, 0.6943], ["Ga", 0.2555, 0.5642, 0.0718], ["Ga", 0.3708, 0.8591, 0.5983], ["O", 0.8218, 0.3931, 0.9847], ["O", 0.6105, 0.1811, 0.5512], ["Ga", 0.7759, 0.0379, 0.783], ["Nb", 0.8517, 0.021, 0.4681], ["Nb", 0.1607, 0.9469, 0.4206], ["Nb", 0.4054, 0.4576, 0.3174], ["O", 0.0901, 0.2897, 0.4794], ["O", 0.7801, 0.9005, 0.8682], ["O", 0.5454, 0.2729, 0.0038], ["O", 0.322, 0.5432, 0.2184]]}, "run_times": ["r²SCAN and HSE06 on the channel's crystal in our DFT code (8 atoms): 26 s on 16 vCPUs (Intel Xeon).", "melt, quench and vibrations of the glass with PET-MAD, 6 runs (112 atoms): 2,828 to 3,188 s each on 4 vCPUs (AMD EPYC).", "r²SCAN relaxation of the glass in our DFT code, 6 runs (112 atoms): 239 to 652 s each on 16 vCPUs (AMD EPYC).", "levels of the glass in our DFT code, once with HSE06 and twice with dielectric-dependent PBE0, 6 runs (112 atoms): 345 to 724 s each on 16 vCPUs (AMD EPYC, Intel Xeon).", "melt and quench of the insulator on the channel with PET-MAD, 10 runs (227 atoms): 725 to 1,385 s each on 16 vCPUs (AMD EPYC, Intel Xeon).", "r²SCAN relaxation of the stack in our DFT code, 10 runs (227 atoms): 119 to 285 s each on 16 vCPUs (AMD EPYC, Intel Xeon)."]}